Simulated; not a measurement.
{"formula": "ReAl6", "space_group": "Cmcm", "property": "surface energy and work function", "of": {"face": "(1 1 1)", "termination": "Al, with Al at 0.16 Å and 2 Al at 0.39 Å beneath it as cut"}, "method": {"name": "r²SCAN on a slab", "program": "dft", "known_error": "In our r²SCAN tests, work functions were 0.2 eV too low on average and up to 0.7 (37 faces of 16 crystals), and five elements' mean surface energies within 21% of measurement; compounds' are untested."}, "notes": ["The surface stress is rough: in our test on one face of a metal, it went from 0.8 to 1.9 N/m with the mesh and the thickness.", "The cut breaks 31.0 Al–Al (2.51 to 2.96 Å) and 7.8 Re–Al (2.59 to 2.63 Å) bonds per nm², for the two new faces together.", "The slab is bare and stoichiometric. A learned potential (PET-OMat) chose its cut and starting positions, from which r²SCAN relaxed it. A reconstruction may have been missed, and no other thickness was tried.", "The values leave out spin–orbit coupling."], "values": {"surface_energy_J_per_m2": 1.36, "work_function_eV": 4.33, "tensile_surface_stress_averaged_over_directions_N_per_m": 1.1, "outer_atoms_move_out_from_slab_middle_A": {"Al": -0.15}}, "structure": {"cell": {"a": 7.592, "b": 6.573, "c": 8.99}, "sites": [["Re", "4c", 0, 0.0425, 0.25], ["Al", "8e", 0.1754, 0, 0], ["Al", "8f", 0, 0.3675, 0.1004], ["Al", "8g", 0.1808, 0.7078, 0.25]], "relaxed_in": "r²SCAN", "starting_structure": "a calculated one from the Materials Project", "slab": {"atoms": 42, "thickness_A": 13.0, "surface_cell": {"a": 5.02, "b": 10.3, "gamma": 86.0}}}, "ground_state": {"method": "r²SCAN", "program": "dft", "energy_above_hull_meV_per_atom": 15, "magnetic_order": "none"}, "run_times": {"this_property": ["The learned potential PET-OMat, first guess at the structure, which DFT may not use (14 atoms): 7 s on 4 vCPUs (AMD EPYC).", "The learned potential PET-OMat, screening and relaxations of candidate slabs, 3 runs (at most 112 atoms): from 71 s (1 face) to 8.8 min (12 faces) on 16 vCPUs (AMD EPYC), summing to 12 min.", "r²SCAN relaxation in a fixed cell, 5 runs (cell with vacuum): from 36 s (42 atoms, 40 k-points, 5 steps) to 68 s (56 atoms, 32 k-points, 8 steps) on 16 vCPUs (AMD EPYC), summing to 3.9 min.", "r²SCAN single point, 9 runs: from 13 s (14 atoms, 968 k-points) to 54 s (56 atoms, 66 k-points, cell with vacuum) on 16 vCPUs (AMD EPYC), summing to 5.0 min.", "Together these used 5.5 vCPU-hours.", "These runs were for 5 cuts of its faces together."]}}